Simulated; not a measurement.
{"formula": "Cr4As3", "space_group": "Cm", "property": "vacancy", "of": {"defect": "Cr vacancy", "site": ["Cr", "2a", 0.3509, 0, 0.0442], "charge": 0}, "method": {"name": "r²SCAN supercell, relaxed in a fixed cell", "program": "dft", "known_error": "In 25 pure metals the vacancy's energy was 0.3 eV from the measured one on average and up to 1.1 eV off; no alloy or metallic compound was checked, and of magnetic compounds only two oxides, whose O vacancies were 0.3 and 0.9 eV too high."}, "notes": ["It is in an antiferromagnetic supercell of 84 atoms that repeats every 11.0 Å.", "An element's sites are numbered in the order in which the structure lists them.", "The remaining notes are on the crystal's structure and ground state.", "r²SCAN puts the magnetic metals Cr, Fe and Co too low in energy beside many of their compounds, so one that has been made can seem unstable, most of all where that element is among its competing phases.", "r²SCAN can give a metal moments that are too large, or that the real one lacks, and can choose the wrong order.", "r²SCAN's large moments on Cr made several metals' volumes over 5% too large in our tests."], "caution": "Some of these results are doubtful; see the notes after them.", "values": {"formation_energy_with_its_atom_put_in_its_element_eV": 0.38, "the_same_with_no_atom_moved_eV": 0.5, "element_as": "antiferromagnetic bcc Cr (space group Im-3m)", "change_of_net_moment_muB": 4.0}, "structure": {"cell": {"a": 13.219, "b": 3.666, "c": 9.671, "beta": 103.64}, "sites": [["Cr", "2a", 0, 0, 0], ["Cr", "2a", 0.0008, 0, 0.5097], ["Cr", "2a", 0.223, 0, 0.654], ["Cr", "2a", 0.3509, 0, 0.0442], ["Cr", "2a", 0.4364, 0, 0.7728], ["Cr", "2a", 0.5667, 0, 0.214], ["Cr", "2a", 0.6565, 0, 0.9545], ["Cr", "2a", 0.7757, 0, 0.3352], ["As", "2a", 0.0716, 0, 0.7779], ["As", "2a", 0.1889, 0, 0.1516], ["As", "2a", 0.3605, 0, 0.5064], ["As", "2a", 0.6364, 0, 0.4847], ["As", "2a", 0.8137, 0, 0.8389], ["As", "2a", 0.936, 0, 0.2311]], "relaxed_in": "r²SCAN", "starting_structure": "a measured one from the Crystallography Open Database"}, "ground_state": {"method": "r²SCAN", "program": "dft", "energy_above_hull_meV_per_atom": 40, "magnetic_order": "antiferromagnetic"}, "notes_on_the_results": {"notes": ["Of the sites that DFT relaxed, the cheapest is Cr4.", "Relaxing moves the nearest atoms: 5 As by between 0.08 Å inwards and 0.05 Å outwards; 6 Cr by up to 0.11 Å inwards.", "A learned potential (PET-OMat) gave DFT its first guesses, and found no other low minimum by pushing the atoms around this vacancy. Also relaxed: Cr1, 0.01 eV higher (its largest move is As's 0.06 Å); Cr7, 0.14 eV higher (its largest move is Cr's 0.09 Å); Cr6, 0.22 eV higher (its largest move is Cr's 0.15 Å); Cr5, 0.25 eV higher; Cr8, 0.43 eV higher; Cr3, 0.45 eV higher; Cr2, 0.58 eV higher. Part of that comparison is only on the relaxation's coarser k-points.", "The crystal lies above a mixture that has elemental Cr, so Cr's chemical potential in it may be above the element's, which would raise the energy by as much.", "The remaining notes are on the crystal's structure and ground state.", "Its volume ends 7% larger than in the measured structure from which it began, which is beyond the usual error.", "An estimate puts this formula's other structure higher. It rests on a stored DFT result in the DFT code's r²SCAN.", "Against the structure on which the magnetic orders were first compared, the lowest one's relaxation strains the crystal by up to 3.5% and shifts atoms by up to 0.11 Å."]}, "run_times": {"this_property": ["The learned potential PET-OMat, relaxations of a supercell with a vacancy (83 atoms, 8 defect positions): 3.5 min on 16 vCPUs (AMD EPYC).", "r²SCAN relaxation in a fixed cell, 9 runs (16 k-points, spin-polarised): from 2.4 min to 4.0 min (both of those: 83 atoms, 5 steps) on 16 vCPUs (AMD EPYC), summing to 26 min.", "r²SCAN single point, 13 runs (spin-polarised): from 25 s (28 atoms, 48 k-points) to 9.1 min (83 atoms, 120 k-points) on 16 vCPUs (AMD EPYC), summing to 44 min.", "Together these used 20 vCPU-hours.", "Its runs, timed or not, include those on the perfect crystal, but not any shared ones behind its element's energy."]}}